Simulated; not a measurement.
{"formula": "Rh4CuAl3", "space_group": "R-3m", "property": "electric field gradients and quadrupole couplings", "method": {"name": "r²SCAN", "program": "dft", "known_error": "In our tests on 74 crystals, 83 quadrupole couplings of various elements lay typically 10% from the measured ones, and within 25% four times in five, though small ones can be far off."}, "notes": ["The gradients are for atoms at rest. Vzz is the tensor's principal value of largest size. A coupling is the size of eQVzz/h, for the isotope's tabulated quadrupole moment Q (Stone, IAEA, INDC(NDS)-0833, 2021). A site's number counts its element's sites in the structure's order."], "values": {"sites": {"Rh1": {"Vzz_1e21_V_per_m2": -1.83, "asymmetry": 0.0}, "Rh2": {"Vzz_1e21_V_per_m2": 2.35, "asymmetry": 0.0}, "Cu": {"Vzz_1e21_V_per_m2": -0.45, "asymmetry": 0.0, "Vzz_axis": "along c (towards a neighbouring Rh)", "isotope": "63Cu", "quadrupole_coupling_size_MHz": 2.38, "highest_NQR_line_MHz": 1.19}, "Al1": {"Vzz_1e21_V_per_m2": -0.17, "asymmetry": 0.0, "isotope": "27Al", "quadrupole_coupling_size_MHz": 0.611, "highest_NQR_line_MHz": 0.183}, "Al2": {"Vzz_1e21_V_per_m2": 0.21, "asymmetry": 0.0, "isotope": "27Al", "quadrupole_coupling_size_MHz": 0.734, "highest_NQR_line_MHz": 0.22}}}, "structure": {"cell": {"a": 4.191, "c": 20.577}, "sites": [["Rh", "6c", 0, 0, 0.1265], ["Rh", "6c", 0, 0, 0.377], ["Cu", "3a", 0, 0, 0], ["Al", "3b", 0, 0, 0.5], ["Al", "6c", 0, 0, 0.2526]], "relaxed_in": "r²SCAN", "starting_structure": "a guess, made by putting other elements into another crystal's structure, and relaxing or resizing it with learned potentials"}, "ground_state": {"method": "r²SCAN", "program": "dft", "energy_above_hull_meV_per_atom": 0, "magnetic_order": "none"}, "notes_on_the_results": {"notes": ["By Löwdin's projections, Cu's d orbitals hold 9.71 electrons, and dxy + dx²−y² − (dxz + dyz)/2 − dz² is −0.01, with z along the axis of Vzz. These counts move charge from anions to cations, so they compare only between sites with like neighbours, and to about 0.03 electron. A positive imbalance makes Vzz more positive, but uneven p orbitals, which aren't counted, often outweigh it.", "At Rh1, Rh2, Al1 and Al2, a coarser mesh of k-points may change the gradient by up to a quarter, or by 0.04 × 10²¹ V/m² where it is small."]}, "run_times": {"this_property": ["r²SCAN single point with electric field gradients, 2 runs (8 atoms): 9 s (2,048 k-points) and 18 s (4,000 k-points) on 16 vCPUs (AMD EPYC).", "r²SCAN single point (8 atoms, 864 k-points): 16 s on 4 vCPUs (AMD EPYC).", "Together these used 8.3 vCPU-minutes."]}}